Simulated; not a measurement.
{"formula": "Ca4Pt3Au", "space_group": "P4/mmm", "property": "Mössbauer parameters", "of": {"nucleus": "197Au"}, "method": {"name": "r²SCAN", "program": "dft", "known_error": "In our tests on ten salts, and no alloy, its splittings missed the measured ones by 0.4 mm/s on average, and by as much where they were small."}, "notes": ["The parameters are for atoms at rest. They are calculated with harder PAW data than usual. Velocities are for the γ ray of 77.3 keV. The splitting has the sign of eQVzz, for the ground level's tabulated quadrupole moment Q of +547 mb (Stone, IAEA, INDC(NDS)-0833, 2021).", "Spin–orbit coupling is left out, which can move the gradients at and beside Pt and Au. In our tests it moved some heavy elements' by next to nothing, and Bi's in Bi₂Se₃ by over half.", "The line was fitted to shifts from −1.47 to +2.45 mm/s, so one outside that range may be further off."], "values": {"sites": {"Au": {"isomer_shift_mm_per_s": null}}}, "structure": {"cell": {"a": 4.955, "c": 7.005}, "sites": [["Ca", "4i", 0, 0.5, 0.2422], ["Pt", "1a", 0, 0, 0], ["Pt", "1b", 0, 0, 0.5], ["Pt", "1c", 0.5, 0.5, 0], ["Au", "1d", 0.5, 0.5, 0.5]], "relaxed_in": "r²SCAN", "starting_structure": "a calculated one from the Alexandria database"}, "ground_state": {"method": "r²SCAN", "program": "dft", "energy_above_hull_meV_per_atom": 33, "magnetic_order": "none"}, "notes_on_the_results": {"notes": ["At Au the isomer shift comes out as +7.01 mm/s.", "At Au the calculation gives a quadrupole splitting of −0.02 mm/s, from Vzz = −0.21 along c and η = 0 (a coarser mesh of k-points changes it by 0.03 mm/s), with Vzz in 10²¹ V/m². The mesh changes the quadrupole splitting by more than its size, so it isn't given as a value.", "By Löwdin's projections, Au's d orbitals hold 9.71 electrons, and dxy + dx²−y² − (dxz + dyz)/2 − dz² is 0.00, with z along the axis of Vzz. These counts move charge from anions to cations, so they compare only between sites with like neighbours, and to about 0.03 electron. A positive imbalance makes Vzz more positive, but uneven p orbitals, which aren't counted, often outweigh it.", "The isomer shift is against a source in Pt, from the density at the nucleus by a straight line that is fitted to the measured shifts of 12 sites. It misses those by nearly a fifth of their range, so the shift isn't given as a value."]}, "run_times": {"this_property": ["r²SCAN single point with electric field gradients (8 atoms, 2,304 k-points, 800 eV cutoff): 34 s on 16 vCPUs (AMD EPYC).", "r²SCAN single point with electric field gradients (8 atoms, 1,134 k-points, 800 eV cutoff): 56 s on 4 vCPUs (AMD EPYC).", "r²SCAN single point (8 atoms, 490 k-points): 18 s on 4 vCPUs (AMD EPYC).", "Together these used 14 vCPU-minutes."]}}